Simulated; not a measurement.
{"formula": "BaSnF6", "space_group": "R-3", "property": "large polarons", "method": {"name": "r²SCAN, by Fröhlich's model and Feynman's solution of it, from the band masses, the Born charges and the vibrations at Γ", "program": "dft", "known_error": "In our tests on six simple semiconductors and halides, the electrons' coupling lay within 20% of the value that follows from measurements in five (listed by Devreese, arXiv:cond-mat/0004497) and was half of it in CuCl (whose measured phonon we took from memory), and holes, edges of d or f bands and compounds of Pb, Bi or Po weren't tested."}, "notes": ["Spin–orbit coupling is left out. Where the edge is made of the p, d or f levels of Sn, it can change a mass severalfold, and the other values change with the mass.", "Masses are in electron masses, at the polar phonons' energy from each band edge, and α is the Fröhlich coupling. The model leaves out short-range forces, which can trap a carrier whatever its α.", "The remaining notes are on the crystal's structure and ground state.", "The gap of a halide in r²SCAN is typically 25 to 35% too narrow, by our tests."], "values": {"electron_frohlich_coupling": 5.08, "electron_polaron_binding_meV": 196, "electron_polaron_mass_m_e": 2.6, "hole_frohlich_coupling": 34.5, "hole_polaron_binding_meV": null, "hole_polaron_mass_m_e": null, "mean_longitudinal_polar_phonon_meV": 36}, "structure": {"cell": {"a": 7.405, "c": 7.383}, "sites": [["Ba", "3a", 0, 0, 0], ["Sn", "3b", 0, 0, 0.5], ["F", "18f", 0.0668, 0.2346, 0.6656]], "relaxed_in": "r²SCAN", "starting_structure": "a calculated one from the Materials Project"}, "ground_state": {"method": "r²SCAN", "program": "dft", "energy_above_hull_meV_per_atom": 0, "magnetic_order": "none"}, "notes_on_the_results": {"notes": ["ε∞ is 2.33 and ε₀ is 8.59, and 1/ε∞ − 1/ε₀, as a mean over directions, is 0.314. The longitudinal polar modes that screen most lie between 17 and 74 meV. One mean stands for them only roughly.", "Electrons, at Γ: the conductivity mass is 0.64, and α uses ⟨√m⟩² = 0.64. Summed over the polar modes, α is 5.08, and with a mean phonon of 36 meV the length √(ħ/2mω) is 12.9 Å. The polaron is bound by 196 meV, and its mass is 2.6.", "Holes, at Γ: the conductivity mass is 19, and α uses ⟨√m⟩² = 30. Summed over the polar modes, α is 34.54, and with a mean phonon of 36 meV the length √(ħ/2mω) is 1.9 Å. The polaron is bound by 4640 meV, and its mass is 1000000. With the band's anisotropy, the coupling is taken to add to the polaron's mass as α = 40.74 would in a round band. By direction and band, the masses run from about 15 to 83 or more, so one mass stands for them only roughly. The polaron's binding and mass count as no value, since so strongly coupled a carrier may well trap itself and hop, which a large polaron's model doesn't describe. Another valley, 0.08 eV further from the gap, is left out."]}, "run_times": {"this_property": ["r²SCAN DFPT Γ-point phonons, permittivity and Born charges with their ground state (8 atoms, 81 k-points): 71 s on 16 vCPUs (Intel Xeon).", "r²SCAN single point with band energies, 4 runs (8 atoms, 81 k-points): from 2 s (bands at 3 k-points) to 4 s (bands at 77 k-points) on 4 vCPUs (AMD EPYC), summing to 11 s.", "Together these used 20 vCPU-minutes."]}}